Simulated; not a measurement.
{"formula": "Ba3MgMo2O9", "space_group": "C2", "property": "Bader charges", "method": {"name": "r²SCAN+U (U = 2.7 eV on Mo), with Bader's analysis of the density", "program": "our DFT code", "known_error": "In our tests on over 100 crystals, our DFT code's and VASP's mean charges of an element differed by 0.01 e in the median, and by about 0.3 e at most, in perchlorates, where our DFT code's match a calculation with all the electrons."}, "notes": ["Sites are numbered by element in the order of the structure's list, and are given only where an element's atoms differ by 0.05 e or more.", "A Bader charge is not an oxidation state: in a salt it's usually smaller, and in an alloy it also counts how the atoms share the space.", "Our own script averages the atoms' charges, and gives any maximum of the density on a bond between two like atoms of a non-metal or metalloid to those atoms.", "The remaining notes are on the crystal's structure and ground state.", "The gap in r²SCAN+U may be too narrow, but a U on Mo or W can also open a gap in a crystal that is really a metal.", "r²SCAN+U can choose the wrong magnetic order, or give one to a crystal that really has none.", "A U can give moments to a compound with one d electron that really has none, as it does the metal SrVO₃, and VO₂, whose ions really pair.", "With a U, an order of the d orbitals can distort a crystal far more than it really does."], "values": {"mean_charges_e": {"Ba": 1.59, "Mg": 1.77, "Mo": 2.59, "O": -1.3}, "charges_of_unlike_sites_e": {"O1": -1.32, "O2": -1.31, "O3": -1.28, "O4": -1.34, "O5": -1.28}, "mean_basin_volumes_Å3": {"Ba": 21.1, "Mg": 4.7, "Mo": 9.3, "O": 12.8}}, "structure": {"cell": {"a": 10.031, "b": 5.716, "c": 7.052, "beta": 90.93}, "sites": [["Ba", "2a", 0, 0, 0], ["Ba", "4c", 0.1665, 0.4946, 0.3361], ["Mg", "2b", 0, 0.9993, 0.5], ["Mo", "4c", 0.1658, 0.4945, 0.8248], ["O", "2a", 0, 0.4987, 0], ["O", "4c", 0.0862, 0.2519, 0.6735], ["O", "4c", 0.0877, 0.736, 0.681], ["O", "4c", 0.1726, 0.9913, 0.3285], ["O", "4c", 0.247, 0.2735, 0.0012]], "relaxed_in": "r²SCAN+U (U = 2.7 eV on Mo)", "starting_structure": "a calculated one from the Alexandria database"}, "ground_state": {"method": "r²SCAN+U", "program": "our DFT code", "energy_above_hull_meV_per_atom": 12, "magnetic_order": "antiferromagnetic"}, "notes_on_the_results": {"notes": ["The remaining notes are on the crystal's structure and ground state.", "The crystal's relaxation began in space group P-3m1 with 15 atoms in the primitive cell, and didn't keep that symmetry."]}, "run_times": {"this_property": ["Our DFT code, r²SCAN+U single point with Bader charges (30 atoms, 120 k-points, spin-polarised): 3.2 min on 16 vCPUs (AMD EPYC)."]}}